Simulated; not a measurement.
{"material": "amorphous Ge₄₇Sb₉Se₂₉Te₁₅", "family": "selector and phase-change alloys", "design": {"base": "Ge", "second": "Te", "second_percent": 15, "third": "Sb", "third_percent": 9, "fourth": "Se", "fourth_percent": 29}, "nominal_atomic_percent": {"Ge": 47.0, "Sb": 9.0, "Se": 29.0, "Te": 15.0}, "method": "One cell of this glass, which learned potentials quenched from the melt and DFT then relaxed. One cell's values scatter about the glass's. The melts were cooled under a load, which was chosen to bring six trial glasses near their measured densities. So fast a quench leaves more disorder than a real glass has, and the composition may really crystallise or unmix. The cells were relaxed in r²SCAN+rVV10 at one k-point, without spin, first by VASP and then more tightly by our DFT code, which moved this cell's atoms by up to 0.42 Å. The density, the neighbours, the spectrum and HSE06's levels are our DFT code's, of the cells as it left them. The moduli, the formation energy and any dielectric constant are VASP's, of the cells as VASP had left them. A cell counts as relaxed if no force is over 0.15 eV/Å. A learned potential proposes how the ions follow a strain or a field, and directions in which it slides are pinned. That can leave one cell's modulus a fifth too high. The moduli are Voigt's averages, an upper bound. Neighbours are counted within 0.4 Å of the sum of their covalent radii but not across four-membered rings, and their means are over the atoms. The mean bond length averages each kind of bond's median. The formation energy is from the elements' crystals and molecules, whose runs had their own cutoff and k-meshes, with no correction. The electrons' responses are plain r²SCAN's. The spectrum is our DFT code's, of independent electrons on a 2×2×2 mesh, with the empty bands raised by HSE06's shift. Tauc's line is fitted where α is 100,000 to 400,000 per cm. The index is at 1550 nm, from that spectrum alone. The index leaves out the defects' absorption, below the Tauc gap or under 0.25 eV in r²SCAN. A nearly gapless cell's index can be a fifth from the others'. In plain r²SCAN this cell's gap is 0.63 eV at Γ, but 0.55 eV on the spectrum's mesh, so a gap at Γ overstates its band gap.", "check_against_measurements": {"summary": "Against measurements on chalcogenide films and glasses, this method's mean error, and its root-mean-square error in a change, were: density 3% low and 4% (32 cases, and 1 with no value); Young's modulus 14% low and 20% (32 cases); index 7% high and 11% (18 cases); dielectric constant κ 4% high and 24% (8 cases, and 2 with no value); Tauc gap 22% low and 29% (27 cases). Over amorphous materials of all sorts, they were 1% high and 2% for 50 bond lengths, and 1% high and 13% for 53 coordination numbers. Between like materials the Tauc gap did no better than predicting no change. There were too few cases to judge dielectric constant κ. No formation energy or thermal conductivity was compared. The check didn't have our DFT code's relaxation, spectra and levels, so the errors with those are untested.", "properties": {"density": {"bar": "met", "least_change_taken_as_resolved": "10%"}, "Young's modulus": {"bar": "missed, with an error in a change of 20%, against a bar of 13% and 44% for predicting no change", "least_change_taken_as_resolved": "22%"}, "refractive index": {"bar": "missed, with an error in a change of 11%, against a bar of 3.5% and 22% for predicting no change", "least_change_taken_as_resolved": "13%"}, "mean bond length": {"bar": "missed, with an error in a change of 2.7% among films, against a bar of 2% and 22% for predicting no change", "least_change_taken_as_resolved": "4%"}, "mean coordination number": {"bar": "missed, with an error in a change of 13% (15% among films), against a bar of 10% and 69% for predicting no change", "least_change_taken_as_resolved": "17%"}}, "failed": {"Tauc gap, between like materials": "an error in a change of 29%, against a bar of 9% and 24% for predicting no change"}}, "atoms_in_the_cell": {"Ge": 47, "Sb": 8, "Se": 29, "Te": 15}, "density_g_per_cm3": 5.25, "youngs_modulus_gpa": null, "mean_coordination": 3.071, "mean_bond_length_angstrom": 2.558, "formation_energy_ev_per_atom": -0.037, "static_dielectric_constant": null, "refractive_index": 4.146, "tauc_gap_ev": 0.694, "bulk_modulus_gpa": null, "shear_modulus_gpa": null, "electronic_dielectric_constant": null, "hse06_gap_between_levels_at_gamma_ev": 0.935, "failures": [], "structure_from_the_learned_potential": {"cubic_cell_side_angstrom": 13.925, "positions_angstrom": {"Ge": [[4.799, 8.264, 2.318], [1.177, 9.359, 1.811], [3.452, 10.254, 1.687], [1.587, 10.947, 12.42], [12.671, 5.818, 5.759], [5.733, 8.97, 4.467], [4.801, 9.868, 8.475], [6.101, 11.952, 13.234], [1.945, 13.066, 5.905], [9.463, 5.013, 11.045], [1.488, 3.499, 10.284], [0.186, 8.157, 7.911], [11.538, 8.614, 10.827], [5.172, 2.875, 10.681], [11.353, 9.429, 5.245], [2.831, 1.541, 3.892], [4.634, 2.301, 2.416], [9.537, 13.378, 5.488], [13.152, 10.7, 2.765], [12.299, 12.395, 10.167], [12.487, 4.748, 1.513], [4.271, 6.747, 10.087], [4.821, 11.209, 5.014], [6.344, 12.147, 6.728], [9.061, 3.587, 13.155], [7.913, 4.859, 2.508], [5.063, 8.73, 12.596], [6.633, 13.168, 9.126], [6.327, 0.388, 2.104], [10.544, 1.144, 3.764], [3.933, 10.785, 13.252], [8.091, 9.232, 3.754], [12.048, 12.308, 12.624], [10.99, 2.019, 13.696], [13.47, 2.602, 5.987], [4.22, 12.349, 2.832], [13.449, 12.794, 6.697], [1.546, 7.254, 3.03], [3.385, 0.262, 13.617], [13.649, 5.708, 3.456], [11.756, 0.293, 8.472], [11.012, 1.963, 10.165], [13.254, 4.573, 11.549], [2.648, 13.266, 8.94], [6.465, 7.997, 0.564], [2.72, 5.504, 6.252], [9.282, 10.847, 5.227]], "Sb": [[0.604, 8.564, 13.21], [9.901, 13.503, 13.716], [6.493, 8.673, 10.395], [1.356, 3.783, 4.471], [7.976, 6.631, 6.781], [3.581, 5.945, 1.843], [8.613, 9.443, 1.124], [8.17, 2.883, 8.368]], "Se": [[5.52, 7.362, 6.236], [3.5, 0.949, 6.113], [9.466, 13.538, 7.918], [7.296, 4.872, 9.834], [2.83, 10.895, 6.283], [7.939, 10.297, 7.123], [3.574, 4.428, 9.313], [12.741, 1.989, 11.917], [7.777, 4.138, 6.055], [6.985, 11.465, 1.51], [0.431, 5.62, 7.533], [10.942, 4.24, 9.292], [1.899, 13.247, 3.353], [11.564, 7.638, 6.921], [2.844, 8.387, 9.03], [12.966, 0.518, 4.904], [0.234, 5.253, 13.802], [5.746, 1.661, 8.551], [4.464, 12.006, 10.011], [11.398, 3.783, 5.885], [11.796, 8.619, 3.055], [9.017, 7.133, 4.43], [5.956, 0.43, 13.392], [2.176, 7.727, 5.248], [9.493, 7.436, 11.085], [8.927, 1.539, 11.238], [13.512, 7.475, 10.291], [7.215, 13.782, 5.13], [13.494, 10.62, 5.313]], "Te": [[0.406, 12.866, 13.759], [10.177, 5.71, 0.868], [7.842, 11.091, 11.498], [6.69, 5.446, 0.071], [3.056, 2.815, 0.418], [8.426, 2.197, 1.977], [5.033, 4.492, 3.846], [10.749, 12.706, 2.396], [0.403, 1.922, 8.39], [2.786, 1.163, 11.036], [3.195, 6.896, 12.583], [12.655, 2.176, 1.809], [10.834, 10.49, 9.176], [11.776, 9.753, 13.248], [0.823, 11.38, 9.856]]}}, "structure_relaxed_by_dft": {"cubic_cell_side_angstrom": 13.955, "positions_angstrom": {"Ge": [[4.811, 8.297, 2.293], [1.243, 9.379, 1.814], [3.504, 10.317, 1.667], [1.543, 10.96, 12.495], [12.74, 5.947, 5.875], [5.74, 9.002, 4.466], [4.807, 9.881, 8.459], [6.132, 11.91, 13.295], [1.83, 13.066, 5.881], [9.402, 4.978, 11.142], [1.525, 3.471, 10.341], [0.374, 8.249, 8.015], [11.562, 8.579, 10.896], [5.186, 2.822, 10.76], [11.446, 9.464, 5.192], [2.83, 1.636, 4.052], [4.584, 2.197, 2.443], [9.567, 13.358, 5.607], [13.054, 10.55, 2.351], [12.276, 12.394, 10.216], [12.598, 4.948, 1.578], [4.264, 6.702, 10.072], [4.846, 11.269, 5.065], [6.376, 12.163, 6.797], [9.576, 3.764, 13.356], [7.751, 4.993, 2.332], [5.024, 8.764, 12.535], [6.623, 13.134, 9.24], [6.192, 0.227, 2.161], [10.504, 1.196, 3.984], [3.909, 10.817, 13.246], [8.106, 9.175, 3.749], [12.028, 12.328, 12.705], [11.282, 2.029, 13.767], [13.572, 2.698, 6.009], [4.252, 12.41, 2.882], [13.26, 12.765, 6.504], [1.632, 7.297, 3.071], [3.378, 0.21, 13.613], [13.374, 6.359, 3.472], [11.773, 0.269, 8.484], [11.066, 1.902, 10.264], [13.38, 4.571, 11.684], [2.541, 13.167, 8.924], [6.419, 8.047, 0.482], [2.687, 5.397, 6.141], [9.321, 10.84, 5.158]], "Sb": [[0.662, 8.527, 13.255], [9.93, 13.674, 13.827], [6.491, 8.65, 10.338], [1.249, 3.816, 4.257], [7.961, 6.68, 6.825], [3.578, 5.945, 1.807], [8.622, 9.36, 1.09], [8.207, 2.828, 8.414]], "Se": [[5.506, 7.396, 6.243], [3.466, 0.851, 6.226], [9.448, 13.498, 8.033], [7.293, 4.762, 9.956], [2.78, 10.924, 6.225], [7.98, 10.293, 7.082], [3.594, 4.384, 9.323], [12.916, 1.957, 11.948], [7.684, 4.153, 6.198], [7.11, 11.456, 1.531], [0.522, 5.682, 7.562], [10.981, 4.235, 9.5], [1.941, 13.378, 3.344], [11.627, 7.787, 6.942], [2.829, 8.382, 9.057], [12.929, 0.661, 4.824], [0.408, 5.206, 13.935], [5.811, 1.621, 8.632], [4.377, 11.94, 10.018], [11.497, 3.912, 5.975], [11.822, 8.336, 3.046], [8.983, 7.05, 4.472], [5.929, 0.354, 13.441], [2.272, 7.734, 5.297], [9.479, 7.383, 11.192], [9.014, 1.499, 11.35], [13.457, 7.344, 10.283], [7.236, 13.856, 5.239], [13.513, 10.707, 4.949]], "Te": [[0.382, 12.885, 13.829], [10.395, 5.974, 0.705], [7.859, 10.996, 11.561], [6.635, 5.535, 13.852], [3.075, 2.772, 0.413], [8.205, 2.494, 1.285], [5.2, 4.447, 3.705], [10.83, 12.943, 2.486], [0.362, 1.94, 8.447], [2.809, 1.103, 11.013], [3.216, 6.833, 12.554], [12.669, 2.386, 1.972], [10.772, 10.444, 9.268], [11.8, 9.744, 13.322], [0.746, 11.301, 9.945]]}}, "structure_as_vasp_had_left_it": {"cubic_cell_side_angstrom": 13.943, "positions_angstrom": {"Ge": [[4.827, 8.227, 2.299], [1.258, 9.373, 1.814], [3.535, 10.259, 1.662], [1.571, 10.939, 12.468], [12.704, 5.937, 5.892], [5.772, 8.941, 4.47], [4.786, 9.851, 8.439], [6.166, 11.886, 13.265], [1.84, 13.034, 5.916], [9.381, 5.022, 11.143], [1.517, 3.449, 10.357], [0.329, 8.273, 8.022], [11.515, 8.629, 10.908], [5.196, 2.818, 10.73], [11.433, 9.48, 5.204], [2.789, 1.586, 4.024], [4.588, 2.129, 2.46], [9.559, 13.45, 5.483], [13.093, 10.583, 2.431], [12.278, 12.438, 10.165], [12.576, 4.96, 1.594], [4.257, 6.668, 10.053], [4.848, 11.206, 5.052], [6.376, 12.186, 6.736], [9.349, 3.961, 13.473], [7.658, 4.874, 2.504], [5.053, 8.693, 12.525], [6.677, 13.123, 9.187], [6.255, 0.189, 2.199], [10.451, 1.382, 3.776], [3.948, 10.774, 13.23], [8.138, 9.127, 3.737], [12.063, 12.4, 12.657], [11.083, 2.145, 13.724], [13.565, 2.676, 6.003], [4.245, 12.353, 2.882], [13.261, 12.783, 6.537], [1.629, 7.284, 3.071], [3.449, 0.174, 13.588], [13.371, 6.338, 3.5], [11.72, 0.342, 8.442], [11.027, 1.964, 10.248], [13.36, 4.605, 11.68], [2.578, 13.144, 8.906], [6.434, 7.926, 0.483], [2.667, 5.403, 6.162], [9.314, 10.873, 5.099]], "Sb": [[0.627, 8.528, 13.255], [9.901, 13.671, 13.733], [6.498, 8.611, 10.302], [1.237, 3.815, 4.242], [8.011, 6.608, 6.803], [3.561, 5.888, 1.812], [8.634, 9.271, 1.068], [8.223, 2.821, 8.45]], "Se": [[5.545, 7.33, 6.243], [3.462, 0.854, 6.206], [9.369, 13.628, 7.934], [7.264, 4.808, 9.928], [2.81, 10.891, 6.275], [7.988, 10.329, 7.042], [3.569, 4.355, 9.294], [12.821, 2.032, 11.977], [7.727, 4.092, 6.164], [7.112, 11.375, 1.52], [0.495, 5.692, 7.579], [10.975, 4.304, 9.492], [1.918, 13.285, 3.369], [11.589, 7.787, 6.953], [2.817, 8.35, 9.04], [12.934, 0.655, 4.826], [0.415, 5.181, 0.015], [5.83, 1.62, 8.598], [4.396, 11.903, 10.002], [11.48, 3.889, 5.977], [11.853, 8.361, 3.063], [9.013, 6.983, 4.432], [5.999, 0.346, 13.399], [2.29, 7.733, 5.292], [9.421, 7.446, 11.166], [8.954, 1.54, 11.298], [13.41, 7.384, 10.289], [7.186, 13.878, 5.138], [13.529, 10.692, 5.022]], "Te": [[0.451, 12.92, 13.775], [10.425, 6.087, 0.711], [7.88, 10.958, 11.53], [6.589, 5.345, 13.921], [3.104, 2.733, 0.411], [8.31, 2.331, 1.654], [5.152, 4.376, 3.77], [10.842, 13.007, 2.413], [0.356, 1.919, 8.452], [2.833, 1.084, 11.004], [3.191, 6.805, 12.552], [12.585, 2.376, 1.932], [10.766, 10.482, 9.244], [11.802, 9.824, 13.318], [0.754, 11.3, 9.909]]}}, "notes_on_the_results": {"why_null": "Values of youngs_modulus_gpa, bulk_modulus_gpa, shear_modulus_gpa, electronic_dielectric_constant and static_dielectric_constant that aren't known to be sound are left out."}, "run_times": ["melt and quench on a learned NEP in LAMMPS, and an anneal on PET-MAD-S 1.6, 6 runs (99 to 101 atoms): 1,146 to 1,380 s each on 4 vCPUs (AMD EPYC).", "r²SCAN+rVV10 relaxation in our DFT code, 6 runs (99 to 101 atoms): 71 to 215 s each on 8 vCPUs (AMD EPYC, Intel Xeon).", "r²SCAN optical spectrum and HSE06 levels in our DFT code, 6 runs (99 to 101 atoms): 113 to 273 s each on 16 vCPUs (AMD EPYC, Intel Xeon)."]}